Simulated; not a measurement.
{"formula": "Rb3TlNp2Se6", "space_group": "C2/m", "property": "altermagnetism and spin splitting", "method": {"name": "r²SCAN+rVV10", "program": "dft", "known_error": "Its classing of a given order agreed with a second analysis for all 137 antiferromagnets in our tests, so it is as sure as the calculated order and structure."}, "notes": ["These values belong to the calculated collinear order, which may well not be the real one, and another order would have others.", "The values leave out spin–orbit coupling.", "The remaining notes are on the crystal's structure and ground state.", "A partly filled 5f shell has several states in r²SCAN, and a calculation can end in one that is up to 0.1 eV per atom above the lowest, with another gap and another ranking of the magnetic orders.", "The moments on neptunium are the spins alone, without the orbital moment, which opposes the spin and is usually as large or larger. The real moments on neptunium, and their order, may be quite different, or they may vanish.", "r²SCAN puts the filled 5f levels of neptunium too high and the empty ones too low, so the real gap may be much wider than r²SCAN's.", "With spin–orbit coupling a gap in r²SCAN+rVV10 is usually too narrow, so it needn't be nearer the real one than the gap without.", "r²SCAN+rVV10 can choose the wrong magnetic order, or give one to a crystal that really has none."], "values": {"is_altermagnet": false, "largest_spin_moment_within_a_sphere_μB": 3.03}, "structure": {"cell": {"a": 19.808, "b": 4.304, "c": 9.43, "beta": 105.35}, "sites": [["Rb", "2a", 0, 0, 0], ["Rb", "4i", 0.3491, 0, 0.6604], ["Tl", "2c", 0, 0, 0.5], ["Np", "4i", 0.33, 0, 0.1649], ["Se", "4i", 0.174, 0, 0.6384], ["Se", "4i", 0.1787, 0, 0.052], ["Se", "4i", 0.4702, 0, 0.2409]], "relaxed_in": "r²SCAN+rVV10", "starting_structure": "a calculated one from the Alexandria database"}, "ground_state": {"method": "r²SCAN+rVV10", "program": "dft", "energy_above_hull_meV_per_atom": 16, "magnetic_order": "antiferromagnetic"}, "notes_on_the_results": {"notes": ["In the calculated order, spins are parallel out to 4.30 Å, and opposed in all of the Np–Np pairs at 4.37 Å. The real crystal's pattern can be another.", "It isn't an altermagnet, since an inversion takes one spin's atoms to the other's, which makes the two spins' bands the same at every k-point. None of the orders that were searched is one."]}}